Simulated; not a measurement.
{"formula": "Ag3SnF8", "space_group": "C222", "property": "band gap", "method": {"name": "HSE06, without phonons or spin–orbit coupling", "program": "dft", "known_error": "In our tests HSE06 and r²SCAN disagreed on which magnets are half-metals, as on Co₂MnSi and Co₂FeSi, and we have no test of one spin's gap against measurement."}, "notes": ["HSE06 exaggerates a metal's splitting of the spins, and can make a half-metal of one that really has no such gap, or no moments.", "The calculation keeps the crystal's symmetry, so it could miss a gap that needs orbitals or charges to order, or atoms to pair.", "The remaining notes are on the crystal's structure and ground state.", "Without a U, r²SCAN can turn an insulating oxide or halide with moments into a metal.", "r²SCAN can give a metal moments that are too large, or that the real one lacks, and can choose the wrong order."], "caution": "The crystal's structure or ground state is in some doubt; see the notes after the results.", "structure": {"cell": {"a": 5.629, "b": 10.987, "c": 6.924}, "sites": [["Ag", "2a", 0, 0, 0], ["Ag", "4k", 0.25, 0.25, 0.7625], ["Sn", "2d", 0, 0, 0.5], ["F", "4g", 0, 0.193, 0], ["F", "4h", 0, 0.1826, 0.5], ["F", "8l", 0.2402, 0.0126, 0.7056]], "relaxed_in": "r²SCAN", "starting_structure": "a calculated one from the Alexandria database"}, "values": {"band_gap_eV": 0.0, "gap_of_one_spin_eV": 2.94, "sizes_of_the_largest_moments_within_atomic_spheres_μB": {"Ag": 0.48, "F": 0.13}}, "ground_state": {"method": "r²SCAN", "program": "dft", "energy_above_hull_meV_per_atom": 69, "band_gap_eV": 0.0, "band_gap_with_spin_orbit_eV": 0.0, "magnetic_order": "ferromagnetic", "kind_of_order_is_decided_in_this_method": false}, "notes_on_the_results": {"notes": ["The bands touch, cross or nearly do, so any gap is under 0.05 eV.", "The band edges aren't followed once the gap has closed, so how far the bands overlap or have crossed is unknown.", "It is a half-metal in HSE06: the majority spin has a gap of 2.94 eV, with the Fermi level about 0.3 eV above the gap's lower edge.", "In r²SCAN it is a half-metal too.", "The remaining notes are on the crystal's structure and ground state.", "The magnetic order is undecided, since the lowest states are too close to rank with confidence."]}, "run_times": {"this_property": ["HSE06 single point with band energies, 2 runs (12 atoms, 90 k-points, bands at 13 k-points, spin-polarised): 17 to 19 min each on 16 vCPUs (AMD EPYC).", "PBEsol+U single point, 2 runs (12 atoms, 3×3×3 k-mesh, spin-polarised): 8 to 12 s each on 4 vCPUs (AMD EPYC).", "PBEsol+U search for the lowest filling of the orbitals (12 atoms, 3×3×3 k-mesh, spin-polarised, light settings): 9 s on 4 vCPUs (AMD EPYC).", "Together these used 9.7 vCPU-hours."]}}